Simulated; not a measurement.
{"formula": "Ca2AlF8", "space_group": "C2/m", "property": "electric field gradients and quadrupole couplings", "method": {"name": "r²SCAN", "program": "dft", "known_error": "In our tests on 74 crystals, none a known magnet or with a U, 83 quadrupole couplings lay typically 10% from the measured ones, but small ones can be far off, and in four salts with nearly degenerate d orbitals Fe's Mössbauer splittings were mostly 1.6 to 3 times too large."}, "notes": ["The gradients are for atoms at rest. Vzz is the tensor's principal value of largest size. A coupling is the size of eQVzz/h, for the isotope's tabulated quadrupole moment Q (Stone, IAEA, INDC(NDS)-0833, 2021). A site's number counts its element's sites in the structure's order.", "The gradients are those of the magnetic state, whose order, uneven filling of the orbitals or slight distortion can give a site a gradient or an asymmetry that the structure's symmetry forbids. Where it makes a site's atoms differ, the largest is given. An NQR line leaves out the hyperfine field of that order, which would split it.", "The remaining notes are on the crystal's structure and ground state.", "Where the moments lie on non-metals, the gap in r²SCAN can be far narrower than a hybrid functional's.", "r²SCAN can choose the wrong magnetic order, or give one to a crystal that really has none."], "caution": "The crystal's structure or ground state is in some doubt; see the notes after the results.", "values": {"sites": {"Ca": {"Vzz_1e21_V_per_m2": -1.77, "asymmetry": 0.33, "isotope": "43Ca", "quadrupole_coupling_size_MHz": 1.74, "highest_NQR_line_MHz": 0.37}, "Al": {"Vzz_1e21_V_per_m2": 1.69, "asymmetry": 0.13, "Vzz_axis": "towards a neighbouring F", "isotope": "27Al", "quadrupole_coupling_size_MHz": 5.98, "highest_NQR_line_MHz": 1.79}, "F1": {"Vzz_1e21_V_per_m2": 20.4, "asymmetry": 0.6}, "F2": {"Vzz_1e21_V_per_m2": -3.35, "asymmetry": 0.41}, "F3": {"Vzz_1e21_V_per_m2": 6.77, "asymmetry": 0.33}}}, "structure": {"cell": {"a": 9.584, "b": 7.031, "c": 4.5, "beta": 114.14}, "sites": [["Ca", "4i", 0.3396, 0, 0.6265], ["Al", "2a", 0, 0, 0], ["F", "4i", 0.0946, 0, 0.7158], ["F", "4i", 0.4028, 0, 0.1799], ["F", "8j", 0.133, 0.1766, 0.2366]], "relaxed_in": "r²SCAN", "starting_structure": "a calculated one from the Alexandria database"}, "ground_state": {"method": "r²SCAN", "program": "dft", "energy_above_hull_meV_per_atom": 61, "magnetic_order": "ferromagnetic", "kind_of_order_is_decided_in_this_method": false}, "notes_on_the_results": {"notes": ["By Löwdin's projections, Al's p orbital along the axis of Vzz holds 0.36 electrons, and the two across it 0.37 each on average. These counts move charge from anions to cations, so they compare only between sites with like neighbours, and to about 0.03 electron. In our tests an imbalance of under 0.2 electron followed the gradient poorly.", "The remaining notes are on the crystal's structure and ground state.", "The magnetic order is undecided, since the lowest states are too close to rank with confidence."]}, "run_times": {"this_property": ["r²SCAN single point with electric field gradients (11 atoms, 288 k-points, spin-polarised): 14 s on 16 vCPUs (AMD EPYC).", "r²SCAN single point (11 atoms, 288 k-points, spin-polarised): 18 s on 16 vCPUs (AMD EPYC).", "Together these used 8.5 vCPU-minutes."]}}